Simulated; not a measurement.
{"formula": "Ca2FeO3Cl", "space_group": "P4/nmm", "property": "electric field gradients and quadrupole couplings", "method": {"name": "r²SCAN+U (U = 2.5 eV on Fe)", "program": "dft", "known_error": "In our tests on 74 crystals, none a known magnet or with a U, 83 quadrupole couplings lay typically 10% from the measured ones, but small ones can be far off, and in four salts with nearly degenerate d orbitals Fe's Mössbauer splittings were mostly 1.6 to 3 times too large."}, "notes": ["The gradients are for atoms at rest. Vzz is the tensor's principal value of largest size. A coupling is the size of eQVzz/h, for the isotope's tabulated quadrupole moment Q (Stone, IAEA, INDC(NDS)-0833, 2021). A site's number counts its element's sites in the structure's order.", "The gradients are those of the magnetic state, whose order, uneven filling of the orbitals or slight distortion can give a site a gradient or an asymmetry that the structure's symmetry forbids. Where it makes a site's atoms differ, the largest is given. An NQR line leaves out the hyperfine field of that order, which would split it.", "The remaining notes are on the crystal's structure and ground state.", "In our tests on oxides, the gap in r²SCAN with a U missed measured ones by 0.5 eV on average, and was about as often too wide as too narrow.", "r²SCAN+U can choose the wrong magnetic order, or give one to a crystal that really has none."], "structure": {"origin_choice": 2, "cell": {"a": 3.831, "c": 13.763}, "sites": [["Ca", "2c", 0.25, 0.25, 0.0934], ["Ca", "2c", 0.25, 0.25, 0.3376], ["Fe", "2c", 0.25, 0.25, 0.7945], ["O", "2c", 0.25, 0.25, 0.932], ["O", "4f", 0.75, 0.25, 0.2302], ["Cl", "2c", 0.25, 0.25, 0.5791]], "relaxed_in": "r²SCAN+U (U = 2.5 eV on Fe)", "starting_structure": "a measured one from the Crystallography Open Database"}, "values": {"sites": {"Ca1": {"Vzz_1e21_V_per_m2": -3.94, "asymmetry": 0.0, "isotope": "43Ca", "quadrupole_coupling_size_MHz": 3.89, "highest_NQR_line_MHz": 0.833}, "Ca2": {"Vzz_1e21_V_per_m2": 0.64, "asymmetry": 0.0, "isotope": "43Ca", "quadrupole_coupling_size_MHz": 0.633, "highest_NQR_line_MHz": 0.136}, "Fe": {"Vzz_1e21_V_per_m2": 4.87, "asymmetry": 0.0}, "O1": {"Vzz_1e21_V_per_m2": 0.45, "asymmetry": 0.04, "isotope": "17O", "quadrupole_coupling_size_MHz": 0.279, "highest_NQR_line_MHz": 0.084}, "O2": {"Vzz_1e21_V_per_m2": 4.01, "asymmetry": 0.75, "isotope": "17O", "quadrupole_coupling_size_MHz": 2.49, "highest_NQR_line_MHz": 0.685}, "Cl": {"Vzz_1e21_V_per_m2": -0.48, "asymmetry": 0.0, "Vzz_axis": "along c (towards a neighbouring Fe)", "isotope": "35Cl", "quadrupole_coupling_size_MHz": 0.958, "highest_NQR_line_MHz": 0.479}}}, "ground_state": {"method": "r²SCAN+U", "program": "dft", "energy_above_hull_meV_per_atom": 6, "magnetic_order": "antiferromagnetic"}, "notes_on_the_results": {"notes": ["By Löwdin's projections, Cl's p orbital along the axis of Vzz holds 1.85 electrons, and the two across it 1.84 each on average. These counts move charge from anions to cations, so they compare only between sites with like neighbours, and to about 0.03 electron. In our tests an imbalance of under 0.2 electron followed the gradient poorly."]}, "run_times": {"this_property": ["r²SCAN+U single point with electric field gradients (28 atoms, 100 k-points, spin-polarised): 19 s on 16 vCPUs (AMD EPYC).", "r²SCAN+U single point (28 atoms, 100 k-points, spin-polarised): 23 s on 16 vCPUs (AMD EPYC).", "Together these used 11 vCPU-minutes."]}}